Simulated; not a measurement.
{"formula": "LaScAu4", "space_group": "P4/mmm", "property": "Bader charges", "method": {"name": "r²SCAN, with Bader's analysis of the density", "program": "our DFT code", "known_error": "In our tests on over 100 crystals, our DFT code's and VASP's mean charges of an element differed by 0.01 e in the median, and by about 0.3 e at most, in perchlorates, where our DFT code's match a calculation with all the electrons."}, "notes": ["Sites are numbered by element in the order of the structure's list, and are given only where an element's atoms differ by 0.05 e or more.", "A Bader charge is not an oxidation state: in a salt it's usually smaller, and in an alloy it also counts how the atoms share the space.", "Our own script averages the atoms' charges, and gives any maximum of the density on a bond between two like atoms of a non-metal or metalloid to those atoms.", "Electrons between the atoms, as in an electride, count as an atom's unless the density has a maximum there.", "The values leave out spin–orbit coupling."], "values": {"mean_charges_e": {"La": 1.57, "Sc": 1.71, "Au": -0.82}, "charges_of_unlike_sites_e": {"Au1": -0.79, "Au2": -0.85}, "mean_basin_volumes_Å3": {"La": 20.1, "Sc": 10.8, "Au": 23.7}}, "structure": {"cell": {"a": 3.686, "c": 9.263}, "sites": [["La", "1a", 0, 0, 0], ["Sc", "1d", 0.5, 0.5, 0.5], ["Au", "2g", 0, 0, 0.3483], ["Au", "2h", 0.5, 0.5, 0.1911]], "relaxed_in": "r²SCAN", "starting_structure": "a calculated one from the Alexandria database"}, "ground_state": {"method": "r²SCAN", "program": "our DFT code", "energy_above_hull_meV_per_atom": 87, "magnetic_order": "none"}, "run_times": {"this_property": ["Our DFT code, r²SCAN single point with Bader charges (6 atoms, 726 k-points): 11 s on 4 vCPUs (AMD EPYC)."]}}